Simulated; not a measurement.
{"material": "amorphous Si₀.₆Al₀.₄O₁.₈ on Si", "family": "amorphous insulators on silicon, germanium and other cubic channels", "design": {"channel": "Si", "host": "Si", "guest": "Al", "share": 0.4, "nitrogen": 0}, "what": "one periodic stack of amorphous Si₀.₆Al₀.₄O₁.₈ and Si(001), with two interfaces", "formula": "Al18O97Si115", "method": "A stack is periodic, with two abrupt interfaces on Si(001), and has no native oxide, interlayer, hydrogen or fixed charge. The insulator has just enough extra anions to take the electrons of the faces' cut bonds. The insulator was melted and quenched between the faces by the learned potential PET-MAD, with every mass set to 25 u, under restraints that keep the channel whole, its back bonds free of anions, the anions apart and the film unpolarised. Then r²SCAN relaxed it for up to about eight steps at one k-point, with the channel's inner planes held, and lined up the two sides by the potentials at their atoms. The insulator's edges are medians over 6 cells of the glass alone, which PET-MAD quenched and r²SCAN relaxed. They are from PBE0 with 1/ε∞ of exact exchange, in one snapshot of PET-MAD's zero-point and 300 K vibrations. The channel's edges are HSE06's at r²SCAN's lattice, with the valence edge raised as spin–orbit coupling raises r²SCAN's. The code is our DFT code, but for the channel's lattice and spin–orbit shift and the glass's ε∞, which are VASP's.", "check_against_measurements": {"summary": "This method failed its check, against internal photoemission from one group on 12 channels and photoemission from seven groups on silicon. Between channels, a change in the insulator's conduction edge over the channel's valence edge was 0.68 eV off (root mean square), where 0.5 was allowed and predicting no change gives 0.70. A change of insulator was 0.69 eV off for electrons, against 0.64, and 0.87 for holes, against 0.92. Without silica, both were about twice as far off as predicting no change. Against internal photoemission, the conduction edges of insulators other than silica lay 0.5 eV too low on silicon, on average, and 0.5 eV too high on germanium. Barriers for holes were 0.7 eV too high on average, and Al₂O₃'s and HfO₂'s on silicon 0.9 to 2.3 eV too high. Nine of the alloy channels weren't compared, SiGe among them. The channel's gap, which the barrier for electrons subtracts, is unchecked, as are the density, the permittivity and the bonds.", "properties": {}}, "caveats": ["The potential feels no long-range field, and it sets where the ions near the interface end up, and so the interface's dipole. Melting eight pairs again in r²SCAN moved their mean barriers by up to 0.7 eV, and the standard errors leave that out.", "A stack has a gap if r²SCAN gives it over 0.3 eV at its one k-point. The others are averaged in, and the mean is unsound if they are the majority.", "By our own rule, a cell is partly crystallised if its cations' strongest Bragg peak is over half a perfect crystal's. Glassy ones have 0.15 to 0.4 of it, and some lie between.", "The hybrid's gaps of these glasses can miss those of real films by about 2 eV either way. Silica's is 9.9 eV against a measured 8.9 (Afanas'ev and Stesmans, 2000)."], "against_photoemission": "This very pair wasn't compared. In the check's Si₀.₆Hf₀.₄O₂ on Si, the insulator's conduction edge over the channel's valence edge is 0.28 eV above one group's measured value, and the barrier for holes is 1.22 eV above one group's measured value. In the check's SiO₂ on Si, the insulator's conduction edge over the channel's valence edge is 0.11 eV below the median of 3 series of measurements (whose values span 0.2 eV), and the barrier for holes is 1.13 eV above the median of 5 series of measurements (whose values span 0.5 eV). This design may miss by another amount.", "this_stack": {"electron_barrier_ev": 2.503, "hole_barrier_ev": 5.085, "r2scan_gap_at_one_k_point_ev": 0.676}, "mean_of_all_stacks": {"electron_barrier_ev": 2.548, "hole_barrier_ev": 5.043, "percent_with_a_gap": 90.0}, "partly_crystallised": false, "strongest_bragg_peak_of_the_cations": 0.343, "mean_atom_of_the_channel_faces": {"bonds_to_insulator_anions": 1.938, "bonds_to_insulator_cations": 0.0, "bonds_along_the_face": 0.0, "share_with_under_four_bonds": 0.062}, "largest_force_left_ev_angstrom": 0.129, "quench_ps": 13.8, "structure_from_learned_potential": {"lattice_angstrom": [[10.88, 0.0, 0.0], [0.0, 10.88, 0.0], [0.0, 0.0, 32.564]], "sites_fractional": [["Si", 0.9871, 0.9614, 0.4143], ["Si", 0.2567, 0.2796, 0.4169], ["Si", 0.936, 0.4877, 0.4276], ["Si", 0.2849, 0.7827, 0.4075], ["Si", 0.461, 0.0066, 0.4161], ["Si", 0.7754, 0.2421, 0.419], ["Si", 0.4782, 0.4796, 0.4171], ["Si", 0.7474, 0.7868, 0.4145], ["Si", 0.1063, 0.3939, 0.3828], ["Si", 0.3512, 0.1322, 0.373], ["Si", 0.1223, 0.8634, 0.3709], ["Si", 0.3837, 0.624, 0.3741], ["Si", 0.6251, 0.3609, 0.38], ["Si", 0.8877, 0.118, 0.3751], ["Si", 0.6117, 0.8982, 0.375], ["Si", 0.8503, 0.6248, 0.3787], ["Si", 0.0047, 0.2561, 0.3358], ["Si", 0.2441, 0.997, 0.3318], ["Si", 0.9899, 0.7357, 0.3343], ["Si", 0.2427, 0.5017, 0.3362], ["Si", 0.4968, 0.2467, 0.3349], ["Si", 0.7516, 0.0046, 0.3334], ["Si", 0.5041, 0.7568, 0.3337], ["Si", 0.7414, 0.492, 0.3354], ["Si", 0.125, 0.125, 0.2923], ["Si", 0.375, 0.375, 0.2923], ["Si", 0.125, 0.625, 0.2923], ["Si", 0.375, 0.875, 0.2923], ["Si", 0.625, 0.125, 0.2923], ["Si", 0.875, 0.375, 0.2923], ["Si", 0.625, 0.625, 0.2923], ["Si", 0.875, 0.875, 0.2923], ["Si", 0.0, 0.0, 0.2506], ["Si", 0.25, 0.25, 0.2506], ["Si", 0.0, 0.5, 0.2506], ["Si", 0.25, 0.75, 0.2506], ["Si", 0.5, 0.0, 0.2506], ["Si", 0.75, 0.25, 0.2506], ["Si", 0.5, 0.5, 0.2506], ["Si", 0.75, 0.75, 0.2506], ["Si", 0.125, 0.375, 0.2088], ["Si", 0.375, 0.125, 0.2088], ["Si", 0.125, 0.875, 0.2088], ["Si", 0.375, 0.625, 0.2088], ["Si", 0.625, 0.375, 0.2088], ["Si", 0.875, 0.125, 0.2088], ["Si", 0.625, 0.875, 0.2088], ["Si", 0.875, 0.625, 0.2088], ["Si", 0.0, 0.25, 0.1671], ["Si", 0.25, 0.0, 0.1671], ["Si", 0.0, 0.75, 0.1671], ["Si", 0.25, 0.5, 0.1671], ["Si", 0.5, 0.25, 0.1671], ["Si", 0.75, 0.0, 0.1671], ["Si", 0.5, 0.75, 0.1671], ["Si", 0.75, 0.5, 0.1671], ["Si", 0.125, 0.125, 0.1253], ["Si", 0.375, 0.375, 0.1253], ["Si", 0.125, 0.625, 0.1253], ["Si", 0.375, 0.875, 0.1253], ["Si", 0.625, 0.125, 0.1253], ["Si", 0.875, 0.375, 0.1253], ["Si", 0.625, 0.625, 0.1253], ["Si", 0.875, 0.875, 0.1253], ["Si", 0.0056, 0.9936, 0.0843], ["Si", 0.254, 0.2513, 0.0835], ["Si", 0.9973, 0.5024, 0.0822], ["Si", 0.2553, 0.7476, 0.0839], ["Si", 0.5002, 0.9997, 0.0826], ["Si", 0.7554, 0.2488, 0.0832], ["Si", 0.5056, 0.492, 0.083], ["Si", 0.7508, 0.7521, 0.0821], ["Si", 0.1264, 0.3742, 0.0427], ["Si", 0.386, 0.1355, 0.0409], ["Si", 0.1449, 0.8844, 0.0421], ["Si", 0.3742, 0.6133, 0.0434], ["Si", 0.6395, 0.3763, 0.0392], ["Si", 0.8795, 0.1157, 0.0438], ["Si", 0.6225, 0.8738, 0.0397], ["Si", 0.8822, 0.6369, 0.0384], ["Si", 0.0294, 0.2187, 0.0057], ["Si", 0.2497, 0.0296, 0.9983], ["Si", 0.0387, 0.7485, 0.0009], ["Si", 0.2251, 0.5182, 0.0001], ["Si", 0.5348, 0.2339, 0.9978], ["Si", 0.7354, 0.0182, 0.0001], ["Si", 0.513, 0.7192, 0.0028], ["Si", 0.7391, 0.5276, 0.9973], ["O", 0.3567, 0.1037, 0.8114], ["O", 0.2534, 0.2709, 0.6213], ["O", 0.879, 0.486, 0.5526], ["O", 0.1143, 0.6597, 0.8983], ["O", 0.7511, 0.1572, 0.4593], ["O", 0.3787, 0.5953, 0.8905], ["O", 0.5063, 0.0872, 0.8924], ["O", 0.6342, 0.6403, 0.9031], ["O", 0.1362, 0.1719, 0.8464], ["O", 0.8973, 0.1474, 0.524], ["O", 0.8059, 0.5129, 0.8661], ["Si", 0.5487, 0.9938, 0.5504], ["Si", 0.4228, 0.7561, 0.6638], ["O", 0.3517, 0.4765, 0.6001], ["O", 0.2995, 0.6726, 0.5529], ["Si", 0.3298, 0.0256, 0.6866], ["O", 0.2971, 0.297, 0.7665], ["Si", 0.0734, 0.1056, 0.6981], ["O", 0.2128, 0.5088, 0.7301], ["O", 0.6967, 0.4626, 0.5023], ["O", 0.7939, 0.977, 0.9566], ["O", 0.1462, 0.9579, 0.8098], ["O", 0.4808, 0.3662, 0.8696], ["O", 0.2651, 0.966, 0.8713], ["O", 0.0725, 0.4146, 0.5988], ["Si", 0.7695, 0.5858, 0.8242], ["O", 0.2957, 0.2215, 0.9028], ["Al", 0.7106, 0.7964, 0.6773], ["O", 0.7746, 0.7298, 0.832], ["O", 0.1661, 0.2548, 0.5437], ["O", 0.318, 0.0623, 0.7352], ["O", 0.5564, 0.0098, 0.5986], ["Si", 0.9592, 0.2363, 0.9171], ["Al", 0.4555, 0.2446, 0.9044], ["O", 0.4913, 0.86, 0.8911], ["O", 0.0969, 0.9758, 0.5404], ["O", 0.4908, 0.2716, 0.6137], ["O", 0.4962, 0.5165, 0.7406], ["O", 0.4446, 0.7435, 0.9596], ["O", 0.7979, 0.9393, 0.501], ["Si", 0.9852, 0.5255, 0.5847], ["Al", 0.1649, 0.3534, 0.7436], ["O", 0.0673, 0.6246, 0.5596], ["O", 0.9374, 0.102, 0.6775], ["O", 0.8718, 0.696, 0.9116], ["O", 0.72, 0.1629, 0.6411], ["O", 0.1289, 0.7742, 0.7546], ["O", 0.2305, 0.2476, 0.4641], ["O", 0.7652, 0.9341, 0.6637], ["Si", 0.376, 0.3542, 0.6278], ["O", 0.5615, 0.7561, 0.6796], ["Si", 0.7797, 0.0895, 0.5033], ["Al", 0.4859, 0.1642, 0.5008], ["O", 0.9988, 0.8684, 0.8743], ["O", 0.5952, 0.9422, 0.8162], ["O", 0.0667, 0.6734, 0.6798], ["Al", 0.2228, 0.5496, 0.9082], ["O", 0.4385, 0.3214, 0.5095], ["O", 0.3551, 0.8882, 0.6704], ["Al", 0.8595, 0.8604, 0.8391], ["O", 0.4792, 0.0895, 0.6791], ["Si", 0.7915, 0.0774, 0.6731], ["Si", 0.182, 0.626, 0.527], ["Si", 0.187, 0.2791, 0.876], ["O", 0.6323, 0.1223, 0.9888], ["O", 0.3698, 0.3774, 0.4168], ["Si", 0.4025, 0.6044, 0.5805], ["Si", 0.7699, 0.5859, 0.9087], ["Al", 0.5992, 0.9666, 0.8679], ["O", 0.6403, 0.1071, 0.5258], ["O", 0.5138, 0.5652, 0.5511], ["O", 0.5007, 0.098, 0.4522], ["O", 0.8197, 0.2082, 0.9037], ["O", 0.6773, 0.7713, 0.4585], ["Al", 0.1044, 0.8869, 0.4991], ["Si", 0.5157, 0.8688, 0.7835], ["Si", 0.1321, 0.2803, 0.5937], ["Si", 0.2929, 0.9734, 0.8208], ["O", 0.1945, 0.0613, 0.6697], ["O", 0.7118, 0.1024, 0.7165], ["Al", 0.8356, 0.0471, 0.9116], ["O", 0.9317, 0.8924, 0.7928], ["O", 0.3847, 0.3936, 0.6751], ["Si", 0.3681, 0.1702, 0.7667], ["Al", 0.5666, 0.1414, 0.6292], ["O", 0.3344, 0.6669, 0.6936], ["Al", 0.0993, 0.0205, 0.8663], ["O", 0.0375, 0.3917, 0.7754], ["O", 0.0264, 0.8149, 0.9553], ["O", 0.3154, 0.9861, 0.9561], ["O", 0.4958, 0.533, 0.4618], ["O", 0.4238, 0.0469, 0.5309], ["O", 0.3717, 0.8673, 0.7995], ["Al", 0.4934, 0.7058, 0.911], ["Si", 0.0075, 0.755, 0.9102], ["O", 0.0363, 0.1708, 0.5989], ["Si", 0.9349, 0.613, 0.6737], ["O", 0.7851, 0.6928, 0.5225], ["O", 0.4265, 0.7026, 0.6178], ["O", 0.0026, 0.0849, 0.9072], ["O", 0.06, 0.3295, 0.8976], ["Al", 0.2604, 0.338, 0.5079], ["O", 0.5404, 0.9404, 0.74], ["O", 0.8724, 0.8672, 0.4214], ["O", 0.2135, 0.4922, 0.5072], ["O", 0.8179, 0.6902, 0.6879], ["O", 0.1357, 0.1246, 0.9882], ["O", 0.254, 0.4756, 0.9535], ["Si", 0.5687, 0.0801, 0.724], ["Al", 0.0371, 0.1182, 0.5486], ["Si", 0.7144, 0.8135, 0.5053], ["O", 0.4084, 0.5432, 0.8141], ["O", 0.918, 0.5726, 0.6265], ["O", 0.5127, 0.1829, 0.7546], ["O", 0.1501, 0.7361, 0.4936], ["O", 0.2443, 0.428, 0.8655], ["O", 0.5984, 0.8616, 0.5329], ["O", 0.5436, 0.7257, 0.777], ["Al", 0.3863, 0.9793, 0.9095], ["O", 0.8668, 0.3557, 0.4298], ["Al", 0.3691, 0.5073, 0.71], ["O", 0.96, 0.271, 0.9651], ["Si", 0.5225, 0.5791, 0.7833], ["O", 0.643, 0.5303, 0.807], ["O", 0.1032, 0.2427, 0.7123], ["Al", 0.5372, 0.4698, 0.5094], ["Si", 0.9413, 0.4789, 0.7557], ["Si", 0.8144, 0.5451, 0.5125], ["O", 0.37, 0.887, 0.4294], ["O", 0.864, 0.5591, 0.7856], ["Si", 0.0624, 0.8995, 0.7699], ["O", 0.7829, 0.4999, 0.9495], ["O", 0.0624, 0.9717, 0.4564], ["O", 0.9155, 0.5453, 0.4734], ["O", 0.1274, 0.6305, 0.9921], ["Al", 0.1786, 0.6697, 0.7167], ["O", 0.6262, 0.625, 0.9921], ["O", 0.7651, 0.9627, 0.8717], ["O", 0.9314, 0.4935, 0.7078], ["O", 0.4933, 0.2843, 0.9539], ["Si", 0.3933, 0.4763, 0.8574], ["O", 0.0633, 0.0035, 0.735]]}, "structure_after_r2scan": {"lattice_angstrom": [[10.88, 0.0, 0.0], [0.0, 10.88, 0.0], [0.0, 0.0, 32.564]], "sites_fractional": [["Si", 0.9875, 0.9621, 0.4144], ["Si", 0.257, 0.2818, 0.4168], ["Si", 0.9364, 0.4876, 0.4267], ["Si", 0.2891, 0.7855, 0.4055], ["Si", 0.462, 0.0078, 0.4152], ["Si", 0.7767, 0.2438, 0.4191], ["Si", 0.4793, 0.4798, 0.4173], ["Si", 0.7491, 0.7881, 0.4141], ["Si", 0.1067, 0.3961, 0.383], ["Si", 0.3506, 0.134, 0.373], ["Si", 0.1216, 0.8639, 0.3708], ["Si", 0.3849, 0.6228, 0.374], ["Si", 0.6255, 0.3607, 0.3805], ["Si", 0.8881, 0.119, 0.3755], ["Si", 0.6133, 0.8994, 0.375], ["Si", 0.8495, 0.6246, 0.3786], ["Si", 0.0051, 0.2567, 0.3359], ["Si", 0.2452, 0.9975, 0.3317], ["Si", 0.9897, 0.7354, 0.3341], ["Si", 0.2432, 0.5015, 0.3359], ["Si", 0.4974, 0.2474, 0.3349], ["Si", 0.753, 0.0054, 0.3333], ["Si", 0.5049, 0.7579, 0.3337], ["Si", 0.741, 0.4911, 0.3353], ["Si", 0.125, 0.125, 0.2923], ["Si", 0.375, 0.375, 0.2923], ["Si", 0.125, 0.625, 0.2923], ["Si", 0.375, 0.875, 0.2923], ["Si", 0.625, 0.125, 0.2923], ["Si", 0.875, 0.375, 0.2923], ["Si", 0.625, 0.625, 0.2923], ["Si", 0.875, 0.875, 0.2923], ["Si", 0.0, 0.0, 0.2506], ["Si", 0.25, 0.25, 0.2506], ["Si", 0.0, 0.5, 0.2506], ["Si", 0.25, 0.75, 0.2506], ["Si", 0.5, 0.0, 0.2506], ["Si", 0.75, 0.25, 0.2506], ["Si", 0.5, 0.5, 0.2506], ["Si", 0.75, 0.75, 0.2506], ["Si", 0.125, 0.375, 0.2088], ["Si", 0.375, 0.125, 0.2088], ["Si", 0.125, 0.875, 0.2088], ["Si", 0.375, 0.625, 0.2088], ["Si", 0.625, 0.375, 0.2088], ["Si", 0.875, 0.125, 0.2088], ["Si", 0.625, 0.875, 0.2088], ["Si", 0.875, 0.625, 0.2088], ["Si", 0.0, 0.25, 0.1671], ["Si", 0.25, 0.0, 0.1671], ["Si", 0.0, 0.75, 0.1671], ["Si", 0.25, 0.5, 0.1671], ["Si", 0.5, 0.25, 0.1671], ["Si", 0.75, 0.0, 0.1671], ["Si", 0.5, 0.75, 0.1671], ["Si", 0.75, 0.5, 0.1671], ["Si", 0.125, 0.125, 0.1253], ["Si", 0.375, 0.375, 0.1253], ["Si", 0.125, 0.625, 0.1253], ["Si", 0.375, 0.875, 0.1253], ["Si", 0.625, 0.125, 0.1253], ["Si", 0.875, 0.375, 0.1253], ["Si", 0.625, 0.625, 0.1253], ["Si", 0.875, 0.875, 0.1253], ["Si", 0.0055, 0.9938, 0.0845], ["Si", 0.2537, 0.2509, 0.0837], ["Si", 0.9975, 0.5023, 0.0825], ["Si", 0.2548, 0.7475, 0.084], ["Si", 0.5001, 0.9996, 0.0828], ["Si", 0.7549, 0.2488, 0.0833], ["Si", 0.5054, 0.4925, 0.0831], ["Si", 0.7502, 0.7518, 0.0823], ["Si", 0.1255, 0.3735, 0.0427], ["Si", 0.3848, 0.1344, 0.0411], ["Si", 0.1434, 0.8835, 0.0422], ["Si", 0.3732, 0.6132, 0.0434], ["Si", 0.6388, 0.3764, 0.0392], ["Si", 0.8783, 0.1152, 0.044], ["Si", 0.6217, 0.8732, 0.0397], ["Si", 0.8814, 0.6362, 0.0387], ["Si", 0.028, 0.2176, 0.0062], ["Si", 0.2478, 0.0284, 0.9989], ["Si", 0.0372, 0.7468, 0.0016], ["Si", 0.2241, 0.5177, 0.0004], ["Si", 0.5336, 0.2328, 0.9988], ["Si", 0.7343, 0.0177, 0.0005], ["Si", 0.5122, 0.7191, 0.0032], ["Si", 0.7381, 0.5287, 0.9978], ["O", 0.3569, 0.105, 0.8107], ["O", 0.2526, 0.2719, 0.6215], ["O", 0.882, 0.4887, 0.5517], ["O", 0.1126, 0.6604, 0.8982], ["O", 0.7508, 0.1597, 0.46], ["O", 0.3769, 0.5949, 0.8906], ["O", 0.5033, 0.0864, 0.8927], ["O", 0.6326, 0.6397, 0.9021], ["O", 0.1351, 0.1734, 0.8462], ["O", 0.8965, 0.1458, 0.5251], ["O", 0.8053, 0.512, 0.8662], ["Si", 0.5482, 0.9933, 0.5496], ["Si", 0.4244, 0.7573, 0.6628], ["O", 0.3502, 0.4768, 0.5987], ["O", 0.3041, 0.6746, 0.5517], ["Si", 0.3292, 0.0253, 0.6856], ["O", 0.3004, 0.2971, 0.7651], ["Si", 0.0736, 0.1085, 0.6972], ["O", 0.217, 0.5113, 0.7298], ["O", 0.6996, 0.4622, 0.5019], ["O", 0.7917, 0.9769, 0.9566], ["O", 0.1451, 0.9611, 0.8097], ["O", 0.4777, 0.3655, 0.8705], ["O", 0.2646, 0.968, 0.8711], ["O", 0.0725, 0.4142, 0.5987], ["Si", 0.7702, 0.583, 0.8239], ["O", 0.2915, 0.223, 0.9034], ["Al", 0.7145, 0.7951, 0.6741], ["O", 0.7782, 0.7277, 0.8302], ["O", 0.1673, 0.2556, 0.5434], ["O", 0.3185, 0.0623, 0.7342], ["O", 0.5542, 0.0079, 0.5981], ["Si", 0.9566, 0.2361, 0.9174], ["Al", 0.4517, 0.2437, 0.9053], ["O", 0.4898, 0.8592, 0.8912], ["O", 0.0998, 0.9756, 0.5404], ["O", 0.4902, 0.272, 0.6133], ["O", 0.4968, 0.5157, 0.7407], ["O", 0.4442, 0.7434, 0.9597], ["O", 0.7968, 0.9396, 0.5013], ["Si", 0.9884, 0.5264, 0.5835], ["Al", 0.1694, 0.3554, 0.7421], ["O", 0.0734, 0.6257, 0.5599], ["O", 0.9363, 0.1057, 0.6776], ["O", 0.869, 0.6977, 0.9104], ["O", 0.719, 0.1608, 0.6398], ["O", 0.1314, 0.7799, 0.7538], ["O", 0.23, 0.2462, 0.4641], ["O", 0.7721, 0.9322, 0.6615], ["Si", 0.3753, 0.3554, 0.6267], ["O", 0.5642, 0.7608, 0.6778], ["Si", 0.7795, 0.0896, 0.5033], ["Al", 0.4852, 0.1645, 0.5], ["O", 0.998, 0.8691, 0.8744], ["O", 0.5923, 0.941, 0.8163], ["O", 0.0692, 0.6734, 0.6802], ["Al", 0.2214, 0.5511, 0.9087], ["O", 0.4399, 0.3216, 0.5094], ["O", 0.3542, 0.8881, 0.6694], ["Al", 0.8593, 0.8599, 0.8386], ["O", 0.4785, 0.0881, 0.6782], ["Si", 0.7922, 0.076, 0.6714], ["Si", 0.1853, 0.6279, 0.5262], ["Si", 0.1838, 0.2806, 0.8762], ["O", 0.6311, 0.1215, 0.9892], ["O", 0.3734, 0.3753, 0.4199], ["Si", 0.4043, 0.6036, 0.5793], ["Si", 0.7685, 0.586, 0.9085], ["Al", 0.5972, 0.9665, 0.868], ["O", 0.6403, 0.1064, 0.5262], ["O", 0.5178, 0.5633, 0.5514], ["O", 0.5028, 0.0948, 0.4525], ["O", 0.8171, 0.2072, 0.9042], ["O", 0.6774, 0.772, 0.4582], ["Al", 0.1073, 0.889, 0.4984], ["Si", 0.5129, 0.8681, 0.7834], ["Si", 0.1327, 0.2804, 0.5929], ["Si", 0.2915, 0.9758, 0.8206], ["O", 0.1934, 0.0602, 0.6691], ["O", 0.7106, 0.0965, 0.7147], ["Al", 0.8337, 0.0461, 0.9116], ["O", 0.9319, 0.8941, 0.7925], ["O", 0.386, 0.3973, 0.6738], ["Si", 0.3698, 0.1696, 0.7657], ["Al", 0.566, 0.141, 0.6275], ["O", 0.3386, 0.6698, 0.6939], ["Al", 0.0988, 0.0229, 0.8664], ["O", 0.0421, 0.3912, 0.7741], ["O", 0.023, 0.8129, 0.9558], ["O", 0.3108, 0.9846, 0.956], ["O", 0.4977, 0.5357, 0.462], ["O", 0.4234, 0.048, 0.5306], ["O", 0.3685, 0.869, 0.7989], ["Al", 0.4923, 0.705, 0.911], ["Si", 0.0053, 0.7555, 0.9103], ["O", 0.0381, 0.1702, 0.5987], ["Si", 0.9381, 0.6131, 0.6728], ["O", 0.7843, 0.6932, 0.5226], ["O", 0.4268, 0.6994, 0.6176], ["O", 0.0014, 0.0852, 0.9071], ["O", 0.0557, 0.3299, 0.8974], ["Al", 0.2617, 0.3385, 0.507], ["O", 0.5379, 0.9385, 0.7399], ["O", 0.8749, 0.8659, 0.4233], ["O", 0.2161, 0.493, 0.5073], ["O", 0.8199, 0.6894, 0.6867], ["O", 0.1338, 0.1234, 0.9885], ["O", 0.253, 0.4756, 0.9535], ["Si", 0.5674, 0.0764, 0.7228], ["Al", 0.0385, 0.1174, 0.5481], ["Si", 0.714, 0.8136, 0.5047], ["O", 0.4072, 0.5401, 0.8142], ["O", 0.9227, 0.5757, 0.6254], ["O", 0.5148, 0.1803, 0.7537], ["O", 0.1521, 0.7379, 0.4935], ["O", 0.2414, 0.4286, 0.8655], ["O", 0.5977, 0.8604, 0.5328], ["O", 0.5389, 0.7244, 0.7782], ["Al", 0.3846, 0.9774, 0.91], ["O", 0.869, 0.355, 0.4323], ["Al", 0.372, 0.5098, 0.7091], ["O", 0.9588, 0.2697, 0.9654], ["Si", 0.5212, 0.5773, 0.7837], ["O", 0.6422, 0.5296, 0.8072], ["O", 0.1069, 0.2456, 0.7105], ["Al", 0.5404, 0.47, 0.5088], ["Si", 0.9431, 0.4757, 0.7548], ["Si", 0.8164, 0.5468, 0.5114], ["O", 0.3693, 0.8885, 0.4294], ["O", 0.8634, 0.5497, 0.7856], ["Si", 0.0625, 0.9038, 0.7694], ["O", 0.7827, 0.5022, 0.9497], ["O", 0.0632, 0.9751, 0.4567], ["O", 0.9173, 0.5492, 0.4727], ["O", 0.1261, 0.6295, 0.992], ["Al", 0.1816, 0.6726, 0.7168], ["O", 0.6248, 0.6249, 0.9917], ["O", 0.7638, 0.9614, 0.8712], ["O", 0.9337, 0.4943, 0.7072], ["O", 0.4897, 0.2816, 0.9548], ["Si", 0.3909, 0.4755, 0.8579], ["O", 0.063, 0.0097, 0.7352]]}, "definitions": "The barrier for holes is the channel's valence edge less the insulator's, and that for electrons is the insulator's conduction edge less the channel's. By our own rule, the glass's valence edge passes over one filled level for every 20 anions, which in oxides usually puts it 0.2 to 0.7 eV under the highest, and with nitrogen can put it further. Its conduction edge passes over up to as many empty levels that are spread over fewer than ten atoms.", "run_times": ["r²SCAN and HSE06 on the channel's crystal in our DFT code (8 atoms): 26 s on 16 vCPUs (Intel Xeon).", "melt, quench and vibrations of the glass with PET-MAD, 6 runs (112 atoms): 2,626 to 3,510 s each on 4 vCPUs (AMD EPYC).", "r²SCAN relaxation of the glass in our DFT code, 6 runs (112 atoms): 91 to 248 s each on 16 vCPUs (AMD EPYC, Intel Xeon).", "levels of the glass in our DFT code, once with HSE06 and twice with dielectric-dependent PBE0, 6 runs (112 atoms): 170 to 353 s each on 16 vCPUs (AMD EPYC, Intel Xeon).", "melt and quench of the insulator on the channel with PET-MAD, 10 runs (230 atoms): 615 to 1,638 s each on 16 vCPUs (AMD EPYC, Intel Xeon).", "r²SCAN relaxation of the stack in our DFT code, 10 runs (230 atoms): 95 to 227 s each on 16 vCPUs (AMD EPYC, Intel Xeon)."]}